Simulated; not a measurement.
{"formula": "Ni5Pt6Ga", "space_group": "Immm", "property": "orbital make-up of the electronic states", "method": {"name": "r²SCAN, with Löwdin's projections of the states", "program": "our DFT code", "known_error": "In our tests on 61 crystals, our DFT code and VASP agreed within 0.05 eV on a centre and 1 point on a share nine times in ten, but another choice of orbitals often changes a share by 10 to 60% of itself, and typically moves a centre by 0.1 eV, or by 0.3 for an early metal's d and 0.7 for a metal's p."}, "notes": ["Our DFT code projects the states on free atoms' orbitals, made orthogonal by Löwdin's method, and our own script averages over energy, so counts and shares are approximate.", "A shell's centre is the mean energy of the middle 80% of its filled states, over all its element's atoms, and its marks are the means around their 10% and 90% points. Its count includes its share of the bonds, so a formally empty shell has one too.", "Energies are from the Fermi level, and states are counted down to −12 eV, or −17 for Ga 4s and Ga 4p. A shell may have gaps between its marks, so its centre is a mean and needn't be a level. Weight in a distant band can pull a mark far out, and the centre too.", "Densities of states are of both spins, and are converged to about 5%, except beside narrow peaks and in dips. Those at the Fermi level are averaged over about 0.1 eV, so beside a steep edge they take in its tail.", "The rest of the states lies in shells that aren't named, such as most elements' outer s, or in no orbital, as between the atoms. Most metals' empty p shells aren't projected on, so their neighbours' counts and shares take in part of that weight.", "These states are calculated without spin–orbit coupling, which would split Pt 5d.", "The remaining notes are on the crystal's structure and ground state.", "r²SCAN can give a metal moments that are too large, or that the real one lacks, and can choose the wrong order."], "structure": {"cell": {"a": 3.879, "b": 7.114, "c": 11.605}, "sites": [["Ni", "2a", 0, 0, 0], ["Ni", "4i", 0, 0, 0.3307], ["Ni", "4j", 0.5, 0, 0.1666], ["Pt", "4h", 0, 0.2529, 0.5], ["Pt", "8l", 0, 0.2494, 0.1675], ["Ga", "2d", 0.5, 0, 0.5]], "relaxed_in": "r²SCAN", "starting_structure": "a calculated one from the Alexandria database"}, "values": {"filled_shells": {"Ni 3d": {"electrons_per_atom": 8.7, "centre_eV": -2.03, "lower_mark_eV": -4.4, "upper_mark_eV": -0.5}, "Pt 5d": {"electrons_per_atom": 9.0, "centre_eV": -3.72, "lower_mark_eV": -6.0, "upper_mark_eV": -1.1}, "Ga 4s": {"electrons_per_atom": 1.2, "centre_eV": -7.75, "lower_mark_eV": -10.1, "upper_mark_eV": -1.9}, "Ga 4p": {"electrons_per_atom": 2.4, "centre_eV": -4.84, "lower_mark_eV": -7.8, "upper_mark_eV": -1.4}}, "states_at_the_fermi_level_per_eV_per_atom": 0.88, "mean_states_per_eV_per_atom_in_ranges_from_the_fermi_level": {"−1.5 to 0 eV": 1.49, "−0.3 to 0 eV": 0.93, "0 to 0.3 eV": 0.87, "0 to 1.5 eV": 0.53}, "shares_at_the_fermi_level_percent": {"Ni 3d": 59, "Pt 5d": 29, "Ga 4p": 2, "Ga 4s": 1, "the rest": 9}, "states_at_the_fermi_level_per_eV_per_atom_of_its_element": {"Ni 3d": 1.25, "Pt 5d": 0.51, "Ga 4s": 0.089, "Ga 4p": 0.19}}, "ground_state": {"method": "r²SCAN", "program": "our DFT code", "energy_above_hull_meV_per_atom": 7, "magnetic_order": "ferromagnetic"}, "repeats": [{"of": "the analysis of the shells", "report": ["Our own script projected VASP's r²SCAN states of our DFT code's structure on free atoms' orbitals, made orthogonal by Löwdin's method, so counts and shares are approximate.", "Filled states per atom, of the shells that this analysis covers, with their centre, and in brackets their mean energies around the 10% and the 90% mark: Ni 3d, 8.7 electrons at −2.03 eV (−4.40 to −0.55); Pt 5d, 9.0 electrons at −3.72 eV (−6.00 to −1.13); Ga 4s, 1.2 electrons at −7.70 eV (−10.08 to −1.82); Ga 4p, 2.4 electrons at −4.83 eV (−7.76 to −1.36).", "Energies are from the Fermi level, and states are counted down to −12 eV, or −17 for Ga 4s and Ga 4p. A shell may have gaps between its marks, and a little weight in a distant band can pull either one far out."]}, {"of": "the analysis of the Fermi level", "report": ["Our own script projected VASP's r²SCAN states of our DFT code's structure on free atoms' orbitals, made orthogonal by Löwdin's method, so counts and shares are approximate.", "States at the Fermi level, per eV and per atom of each element: Ni 3d 1.212, Pt 5d 0.495, Ga 4s 0.090 and Ga 4p 0.187. So the states there are 59% Ni 3d, 29% Pt 5d, 1% Ga 4s, 2% Ga 4p and 9% in other orbitals.", "All the states, of both spins, per eV and atom: 0.854 at the Fermi level. Below it they average 0.923 over 0.3 eV and 1.481 over 1.5 eV, and above it 0.855 and 0.531.", "Within 1.5 eV of the Fermi level, and averaged over about 0.1 eV, that density is highest (2.28) at −1.35 eV. It is lowest (0.22) at +1.45 eV."]}], "notes_on_the_results": {"notes": ["Within 1.5 eV of the Fermi level the density of states, per eV and atom and averaged over about 0.1 eV, is highest (2.25) at −1.30 eV. Within 1.5 eV of the Fermi level it is lowest (0.22) at +1.45 eV."]}, "run_times": {"this_property": ["Our DFT code, r²SCAN single point with density of states (12 atoms, 10×10×10 k-mesh, 19×19×19 k-mesh for the density of states, spin-polarised): 8.0 min on 16 vCPUs (Intel Xeon)."]}}